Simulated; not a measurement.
{"formula": "Ag2BeGeS4", "space_group": "I-4", "property": "phonon spectrum", "method": {"name": "harmonic phonons by finite displacements in r²SCAN", "program": "The DFT code for the forces and phonopy 4.13 for the dynamical matrices, with our own scripts for the force constants, their interpolation and the sums", "known_error": "In our tests of r²SCAN on insulators without moments, the highest optical frequency at Γ, without any longitudinal shift, was typically 1.3% from the measured one (91 crystals) and the entropy at 298 K 1.2% (62), with nine in ten within about 6 and 4%, but one soft polar mode was 30% too low. Those tests had phonopy's usual interpolation, and not this one, which hasn't been tested against measurement. It's least sure for the softest sound waves, which it can make too stiff or too soft, and so for the displacements, above all in layers, chains or molecules."}, "notes": ["The force constants are from frozen waves at 4 distinct wavevectors, on a superlattice that is at least 11 Å across.", "The LO–TO splitting is from Born charges and ε∞ found by perturbation theory with r²SCAN.", "The optical frequencies at Γ are without the shift of the longitudinal modes.", "The sums over the modes are given whether or not the crystal survives to each temperature, and leave out anharmonicity and thermal expansion.", "An instability between the calculated wavevectors could be missed, as could a weak one to a uniform strain.", "The Debye temperature is that of a Debye spectrum with the same mean frequency, and can lie far from the usual one, which rests on the sound waves.", "Wavevectors q are in the reciprocal axes of the conventional cell.", "The remaining notes are on the crystal's structure and ground state.", "r²SCAN puts Cu's and Ag's filled d levels too high, so such a compound's gap is typically 0.6 to 1.1 eV too narrow, and can close."], "values": {"has_imaginary_modes": false, "highest_frequency_cm-1": 542, "optical_frequencies_at_gamma_cm-1": [37, 37, 58, 76, 113, 113, 217, 217, 219, 223, 223, 248, 276, 287, 363, 375, 377, 377, 473, 512, 512], "highest_longitudinal_frequency_at_gamma_cm-1": 542, "frequencies_at_zone_boundary_cm-1": {"q = (1/2, 0, 1/2)": [35, 44, 54, 59, 67, 75, 104, 122, 139, 186, 194, 210, 221, 237, 245, 269, 294, 350, 376, 382, 396, 475, 523, 534], "q = (0, 0, 1)": [38, 38, 54, 56, 60, 60, 124, 124, 143, 209, 209, 218, 218, 221, 228, 237, 309, 341, 377, 377, 405, 503, 528, 528], "q = (1/2, 1/2, 0)": [43, 45, 50, 52, 53, 57, 118, 120, 141, 194, 203, 214, 218, 220, 244, 270, 304, 350, 376, 384, 391, 483, 517, 533]}, "dispersion_cm-1": {"(ζ, 0, 0)": {"ζ = 0": [0, 0, 0, 37, 37, 57, 76, 113, 116, 217, 219, 220, 223, 229, 248, 276, 287, 363, 375, 377, 391, 473, 512, 542], "ζ = 1/4*": [30, 36, 39, 48, 57, 66, 90, 112, 116, 196, 209, 215, 227, 235, 249, 276, 288, 359, 375, 380, 392, 472, 516, 539], "ζ = 1/2*": [43, 45, 51, 59, 67, 75, 112, 121, 128, 181, 195, 208, 229, 237, 243, 268, 296, 350, 377, 383, 393, 476, 522, 534], "ζ = 3/4*": [41, 48, 53, 57, 62, 66, 118, 125, 143, 194, 198, 212, 222, 229, 237, 252, 306, 342, 378, 382, 400, 492, 526, 529], "ζ = 1": [38, 38, 54, 56, 60, 60, 124, 124, 143, 209, 209, 218, 218, 221, 228, 237, 309, 341, 377, 377, 405, 503, 528, 528]}, "(ζ, ζ, 0)": {"ζ = 0": [0, 0, 0, 37, 37, 57, 76, 113, 116, 217, 219, 220, 223, 229, 248, 276, 287, 363, 375, 377, 391, 473, 512, 542], "ζ = 1/8*": [22, 25, 39, 41, 49, 61, 83, 113, 115, 206, 214, 216, 221, 236, 248, 277, 287, 361, 375, 378, 391, 473, 514, 541], "ζ = 1/4*": [36, 38, 44, 46, 66, 73, 103, 115, 119, 196, 203, 209, 219, 242, 245, 276, 292, 357, 376, 380, 391, 474, 518, 536], "ζ = 3/8*": [44, 45, 46, 48, 62, 65, 117, 117, 135, 195, 202, 204, 218, 233, 244, 273, 300, 353, 376, 382, 391, 480, 519, 533], "ζ = 1/2": [43, 45, 50, 52, 53, 57, 118, 120, 141, 194, 203, 214, 218, 220, 244, 270, 304, 350, 376, 384, 391, 483, 517, 533]}, "(0, 0, ζ)": {"ζ = 0": [0, 0, 0, 37, 37, 58, 77, 113, 113, 217, 217, 223, 223, 236, 248, 276, 287, 363, 377, 377, 384, 507, 512, 512], "ζ = 1/4*": [18, 18, 34, 40, 40, 58, 81, 114, 114, 216, 216, 222, 222, 234, 245, 269, 292, 358, 377, 377, 389, 506, 514, 514], "ζ = 1/2*": [30, 30, 48, 48, 51, 57, 102, 117, 117, 213, 213, 221, 221, 228, 240, 256, 300, 349, 377, 377, 397, 505, 520, 520], "ζ = 3/4*": [36, 36, 54, 56, 57, 57, 121, 121, 130, 210, 210, 219, 219, 223, 233, 242, 307, 343, 377, 377, 403, 504, 525, 525], "ζ = 1": [38, 38, 54, 56, 60, 60, 124, 124, 143, 209, 209, 218, 218, 221, 228, 237, 309, 341, 377, 377, 405, 503, 528, 528]}}, "density_of_states": {"bin_width_cm-1": 40, "percent_of_modes": [3, 22, 6, 6, 5, 16, 8, 4, 4, 12, 0, 2, 3, 7]}, "mean_frequency_cm-1": 232, "mean_frequency_by_element_cm-1": {"Ag": 70, "Be": 461, "Ge": 206, "S": 263}, "debye_temperature_of_the_mean_frequency_K": 446, "widest_gap_cm-1": 67, "branch_groups": [{"branches": 9, "range_cm-1": [0, 145], "kinetic_energy_percent": {"Ag": 61, "Ge": 20, "S": 18}}, {"branches": 7, "range_cm-1": [181, 277], "kinetic_energy_percent": {"S": 84}}, {"branches": 1, "range_cm-1": [287, 309], "kinetic_energy_percent": {"S": 93}}, {"branches": 1, "range_cm-1": [341, 363], "kinetic_energy_percent": {"S": 96}}, {"branches": 3, "range_cm-1": [375, 405], "kinetic_energy_percent": {"S": 72, "Ge": 27}}, {"branches": 3, "range_cm-1": [472, 542], "kinetic_energy_percent": {"Be": 83, "S": 16}}], "zero_point_energy_meV_per_atom": 43.2, "vibrational_free_energy_meV_per_atom": {"50 K": 42, "100 K": 38, "200 K": 20, "298 K": -8, "600 K": -132, "1000 K": -356}, "vibrational_entropy_J_per_K_mol_atoms": {"50 K": 5.0, "100 K": 11.7, "200 K": 22.8, "298 K": 31.0, "600 K": 47.2, "1000 K": 59.6}, "isochoric_heat_capacity_J_per_K_mol_atoms": {"50 K": 7.0, "100 K": 12.6, "200 K": 19.1, "298 K": 21.8, "600 K": 24.1, "1000 K": 24.6}, "isochoric_specific_heat_at_298_K_J_per_g_K": 0.41, "mean_on_site_force_constant_N_per_m": {"Ag": 47, "Be": 120, "Ge": 247, "S": 151}, "rms_displacement_along_one_axis_at_298_K_Å": {"Ag": 0.156, "Be": 0.108, "Ge": 0.091, "S": 0.105}, "rms_displacement_along_one_axis_at_0_K_Å": {"Ag": 0.053, "Be": 0.07, "Ge": 0.041, "S": 0.052}, "rms_displacement_by_axis_at_298_K_Å": {"Ag": {"c": 0.167, "perpendicular to c": 0.151}, "Be": {"c": 0.108, "perpendicular to c": 0.107}, "Ge": {"c": 0.091, "perpendicular to c": 0.091}, "S": {"c": 0.113, "perpendicular to c": 0.101}}}, "structure": {"cell": {"a": 5.67, "c": 9.837}, "sites": [["Ag", "2a", 0, 0, 0], ["Ag", "2c", 0, 0.5, 0.25], ["Be", "2b", 0, 0, 0.5], ["Ge", "2d", 0, 0.5, 0.75], ["S", "8g", 0.194, 0.2426, 0.6193]], "relaxed_in": "r²SCAN", "starting_structure": "a calculated one, made by putting other elements into a structure from the Materials Project or the Crystallography Open Database and relaxing it with the learned potential PET-OMat"}, "ground_state": {"method": "r²SCAN", "program": "dft", "energy_above_hull_meV_per_atom": 0, "magnetic_order": "none"}, "notes_on_the_results": {"notes": ["For the interpolation, each force constant, apart from the dipoles' part, which is summed by Ewald's method, is shared among its pair's periodic images, with weights that fall as the seventh power of their distance, and the shares are then adjusted to meet Born and Huang's conditions of rotational invariance and zero stress. That leaves the modes at the superlattice's own wavevectors as they were calculated.", "The zone's boundary is listed only where a wave doubles the cell. The softest mode there has 74% of its kinetic energy on Ag and 17% on S. Ag moves furthest.", "The dispersion's lines are in the reciprocal axes of the conventional cell, and run from Γ up to the wave that doubles the primitive cell. A point with * is interpolated, which is least sure for the lowest branches, and can make a real mode imaginary, or an imaginary one real. At ζ = 0 the longitudinal modes have their shift for that direction."]}, "run_times": {"this_property": ["r²SCAN single point, 15 runs (8 atoms, 128 k-points): 13 to 18 s each on 4 vCPUs (AMD EPYC), summing to 4.1 min.", "r²SCAN single point, 44 runs (16 atoms, 64 k-points): 8 to 13 s each on 16 vCPUs (AMD EPYC), summing to 7.3 min.", "r²SCAN DFPT permittivity and Born charges with their ground state (8 atoms, 5×5×5 k-mesh, 5×5×5 k-mesh for the density and further k-points of its own for the field's response): 14 s on 16 vCPUs (AMD EPYC).", "phonopy, phonon spectrum and thermal properties from given force constants (8 atoms): 3 s on 4 vCPUs (Intel Xeon).", "phonopy, phonon spectrum and thermal properties from given force constants (8 atoms): 19 s on 1 vCPU (Intel Xeon).", "phonopy, phonon density of states from given force constants (8 atoms): 6 s on 1 vCPU (Intel Xeon).", "phonopy, phonon dispersion from given force constants (8 atoms): 1 s on 1 vCPU (Intel Xeon).", "Together these used 2.3 vCPU-hours."]}}